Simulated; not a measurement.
{"formula": "BaLaAlO4", "space_group": "P2_12_12_1", "property": "lattice thermal conductivity", "of": {"temperature_K": 600}, "method": {"name": "the phonons' Boltzmann equation with three-phonon, four-phonon and isotope scattering, and wave-like tunnelling between branches, on forces from r²SCAN", "program": "The DFT code, phono3py 4.13 and FourPhonon 1.3, with our own scripts for the force constants", "known_error": "In our test of r²SCAN near 300 K on 7 crystals with such strongly damped phonons, it was typically a factor of 1.4 from the measured value, and mostly too low."}, "notes": ["The crystal is taken as perfectly ordered, and any mixing of its elements on one kind of site, as in a solid solution, would usually lower the conductivity, and greatly if their masses differ widely.", "The conductivity is a mean over directions, for the perfect lattice as it is at 0 K, whether or not that survives to this temperature.", "The force constants were fitted to the forces in 70 randomly displaced supercells, with Born charges found by perturbation theory with r²SCAN.", "The strongest bonds set the cubic forces' share, which says little of a loosely held atom.", "The carriers' medians are weighted by the heat that each mode carries, and that of the free path needn't be the product of the other two. These medians follow whichever modes still carry the heat, so more scattering can raise them.", "Branches are counted from the lowest at each wavevector.", "The phonons' mesh has 175 wavevectors, and a listed mode's share of the heat is that of all its equivalent wavevectors together. The modes nearest Γ also stand for the longer waves that the mesh misses, so their shares, and those of the lowest frequencies, depend on the mesh.", "Tunnelling between branches is in the conductivity, and is left out of the shares of the heat and of the medians.", "The grains' walls are taken to scatter every phonon.", "Wavevectors q are in the reciprocal axes of the conventional cell.", "The remaining notes are on the crystal's structure and ground state.", "The gap in r²SCAN is typically 20 to 30% too narrow, by our tests."], "caution": "Some of these results are doubtful; see the notes after them.", "values": {"conductivity_W_per_m_K": 1.4, "conductivity_by_axis_W_per_m_K": {"a": 1.4, "b": 1.4, "c": 1.4}, "isotopically_pure_conductivity_W_per_m_K": 1.4, "conductivity_in_100_nm_grains_W_per_m_K": 1.3, "frequency_below_which_heat_is_carried_in_100_nm_grains_cm-1": {"50%": 55, "90%": 275}, "percent_of_heat_by_the_lowest_three_branches_in_100_nm_grains": 69, "lattice_thermal_diffusivity_mm2_per_s": 0.54, "isochoric_heat_capacity_MJ_per_m3_K": 2.59, "heat_carriers": {"median_free_path_nm": 11, "median_speed_km_per_s": 2.5, "median_lifetime_ps": 3.3, "percent_of_heat_capacity_that_carries_half_the_heat": 0.5}, "frequency_below_which_heat_is_carried_cm-1": {"50%": 51, "90%": 246}, "percent_of_heat_by_frequency_cm-1": {"0 to 50": 47, "50 to 100": 33, "100 to 150": 5, "150 to 200": 3, "200 to 250": 2, "250 to 300": 2, "300 to 350": 1, "350 to 400": 1, "400 to 450": 1, "over 450": 4}, "percent_of_heat_by_branch": {"1": 26, "2": 26, "3": 21, "4": 2, "5": 1, "6": 0, "7 to 84": 24}, "modes_that_carry_the_most_heat": [{"branch": 3, "at": "q = (0, 0, 1/5)", "equivalent_wavevectors": 2, "frequency_cm-1": 38, "speed_km_per_s": 5.5, "lifetime_ps": 7.8, "percent_of_heat": 4.4}, {"branch": 3, "at": "q = (1/7, 0, 0)", "equivalent_wavevectors": 2, "frequency_cm-1": 46, "speed_km_per_s": 5.2, "lifetime_ps": 5.5, "percent_of_heat": 3.6}, {"branch": 3, "at": "q = (0, 1/5, 0)", "equivalent_wavevectors": 2, "frequency_cm-1": 51, "speed_km_per_s": 5.1, "lifetime_ps": 4.2, "percent_of_heat": 3.2}, {"branch": 3, "at": "q = (0, 1/5, 1/5)", "equivalent_wavevectors": 4, "frequency_cm-1": 62, "speed_km_per_s": 4.6, "lifetime_ps": 3.0, "percent_of_heat": 2.9}, {"branch": 2, "at": "q = (0, 0, 1/5)", "equivalent_wavevectors": 2, "frequency_cm-1": 22, "speed_km_per_s": 3.1, "lifetime_ps": 16, "percent_of_heat": 2.9}, {"branch": 3, "at": "q = (1/7, 0, 1/5)", "equivalent_wavevectors": 4, "frequency_cm-1": 59, "speed_km_per_s": 4.6, "lifetime_ps": 3.3, "percent_of_heat": 2.8}, {"branch": 1, "at": "q = (0, 1/5, 1/5)", "equivalent_wavevectors": 4, "frequency_cm-1": 33, "speed_km_per_s": 2.8, "lifetime_ps": 8.0, "percent_of_heat": 2.8}, {"branch": 1, "at": "q = (1/7, 0, 0)", "equivalent_wavevectors": 2, "frequency_cm-1": 22, "speed_km_per_s": 2.5, "lifetime_ps": 17, "percent_of_heat": 2.8}], "heat_capacity_weighted_anharmonic_linewidth_percent_of_frequency": 5.8, "cubic_forces_at_classical_thermal_displacements_percent_of_harmonic": 22, "four_phonon_percent_of_heat_carrying_phonons_scattering": 12, "tunnelling_percent_of_conductivity": 39}, "structure": {"cell": {"a": 5.831, "b": 7.279, "c": 9.86}, "sites": [["Ba", "4a", 0.0126, 0.0859, 0.419], ["La", "4a", 0.0157, 0.2472, 0.8028], ["Al", "4a", 0.0174, 0.5271, 0.4161], ["O", "4a", 0.0053, 0.4154, 0.5753], ["O", "4a", 0.1177, 0.7496, 0.4492], ["O", "4a", 0.2414, 0.4359, 0.3159], ["O", "4a", 0.2409, 0.9874, 0.1726]], "relaxed_in": "r²SCAN", "starting_structure": "a calculated one from the Materials Project"}, "ground_state": {"method": "r²SCAN", "program": "dft", "energy_above_hull_meV_per_atom": 0, "magnetic_order": "none"}, "notes_on_the_results": {"notes": ["The conductivity would be 9% higher without four-phonon scattering, and unchanged in the relaxation-time approximation.", "Our own correction for the longest sound waves, which phono3py's mesh samples poorly, gives 12% of the conductivity.", "Tunnelling isn't calculated again for the mean values without four-phonon scattering, with one isotope of each element and in grains, but is held at 0.55 W/(m K).", "By the fitted force constants, the lowest optical mode at Γ is 68 cm⁻¹, with 70% of its kinetic energy on Ba, 19% on O and 11% on La; and the lowest mode of the waves that double the cell, at q = (0, 0, 1/2), is 47 cm⁻¹, moving the atoms mostly along b, with 42% of its kinetic energy on Ba, 37% on La and 15% on O.", "At 600 K its phonons are strongly damped. Heat then also shifts their frequencies, which is left out, and can change the value by a third or more.", "A separate calculation of its harmonic spectrum, by frozen waves, found no imaginary mode at its own wavevectors."]}, "run_times": {"this_property": ["Drawing of randomly displaced supercells: 4 s on 4 vCPUs (AMD EPYC).", "r²SCAN single point, 74 runs: from 11 s (84 atoms, 3 k-points) to 63 s (140 atoms, 6 k-points) on 16 vCPUs (AMD EPYC), summing to 31 min.", "r²SCAN DFPT permittivity and Born charges with their ground state (28 atoms, 24 k-points, further k-points of its own for the field's response): 73 s on 16 vCPUs (AMD EPYC).", "phono3py and FourPhonon, phonon Boltzmann transport with three-phonon scattering and randomly sampled four-phonon processes, after a fit of force constants to given forces (28 atoms, 175 three-phonon q-points): 7.9 min on 16 vCPUs (AMD EPYC).", "Together these used 11 vCPU-hours."]}}